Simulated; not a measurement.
{"formula": "La2Y3Ga4", "space_group": "P2_1/c", "property": "electric field gradients and quadrupole couplings", "method": {"name": "r²SCAN", "program": "dft", "known_error": "In our tests on 74 crystals, 83 quadrupole couplings of various elements lay typically 10% from the measured ones, and within 25% four times in five, though small ones can be far off."}, "notes": ["The gradients are for atoms at rest. Vzz is the tensor's principal value of largest size. A coupling is the size of eQVzz/h, for the isotope's tabulated quadrupole moment Q (Stone, IAEA, INDC(NDS)-0833, 2021). A site's number counts its element's sites in the structure's order."], "caution": "Some of these results are doubtful; see the notes after them.", "values": {"sites": {"La": {"Vzz_1e21_V_per_m2": 7.18, "asymmetry": 0.76, "isotope": "139La", "quadrupole_coupling_size_MHz": 35.8, "highest_NQR_line_MHz": 7.2}, "Y1": {"Vzz_1e21_V_per_m2": -2.72, "asymmetry": 0.53}, "Y2": {"Vzz_1e21_V_per_m2": -3.06, "asymmetry": 0.36}, "Ga1": {"Vzz_1e21_V_per_m2": 2.94, "asymmetry": 0.92, "Vzz_axis": "at 15° to its shortest bond (to Ga)", "isotope": "69Ga", "quadrupole_coupling_size_MHz": 12.2, "highest_NQR_line_MHz": 6.88}, "Ga2": {"Vzz_1e21_V_per_m2": -3.15, "asymmetry": 0.55, "Vzz_axis": "at 84° to its shortest bond (to Ga)", "isotope": "69Ga", "quadrupole_coupling_size_MHz": 13.0, "highest_NQR_line_MHz": 6.82}}}, "structure": {"cell": {"a": 8.078, "b": 8.063, "c": 7.732, "beta": 106.88}, "sites": [["La", "4e", 0.3053, 0.1793, 0.4209], ["Y", "2a", 0, 0, 0], ["Y", "4e", 0.2563, 0.6763, 0.2499], ["Ga", "4e", 0.0021, 0.1153, 0.6212], ["Ga", "4e", 0.4207, 0.5314, 0.6268]], "relaxed_in": "r²SCAN", "starting_structure": "a calculated one from the Alexandria database"}, "ground_state": {"method": "r²SCAN", "program": "dft", "energy_above_hull_meV_per_atom": 0, "magnetic_order": "none"}, "notes_on_the_results": {"notes": ["By Löwdin's projections, Ga1's p orbital along the axis of Vzz holds 0.78 electrons, and the two across it 0.92 each on average; Ga2's p orbital along the axis of Vzz holds 0.95 electrons, and the two across it 0.82 each on average. These counts move charge from anions to cations, so they compare only between sites with like neighbours, and to about 0.03 electron. In our tests an imbalance of under 0.2 electron followed the gradient poorly.", "At La, Y1 and Y2, a coarser mesh of k-points may change the gradient by up to a quarter, or by 0.04 × 10²¹ V/m² where it is small.", "Where the asymmetry is near 1, Vzz's sign and axis say little."]}, "run_times": {"this_property": ["r²SCAN single point with electric field gradients, 2 runs (18 atoms): 23 s (180 k-points) and 54 s (392 k-points) on 16 vCPUs (AMD EPYC).", "r²SCAN single point (18 atoms, 180 k-points): 36 s on 16 vCPUs (AMD EPYC).", "Together these used 30 vCPU-minutes."]}}